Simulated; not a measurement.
{"formula": "Sc6Bi5Sb", "space_group": "C2/m", "property": "electric field gradients and quadrupole couplings", "method": {"name": "r²SCAN+rVV10", "program": "dft", "known_error": "In our tests on 74 crystals, 83 quadrupole couplings of various elements lay typically 10% from the measured ones, and within 25% four times in five, though small ones can be far off."}, "notes": ["Spin–orbit coupling is left out, which can move the gradients at and beside Bi and Sb. In our tests it moved some heavy elements' by next to nothing, and Bi's in Bi₂Se₃ by over half."], "caution": "Some of these results are doubtful; see the notes after them.", "values": {"sites": null}, "structure": {"cell": {"a": 7.302, "b": 12.642, "c": 7.307, "beta": 109.45}, "sites": [["Sc", "4i", 0.2541, 0, 0.749], ["Sc", "8j", 0.2468, 0.3354, 0.7471], ["Bi", "2a", 0, 0, 0], ["Bi", "4g", 0, 0.3317, 0], ["Bi", "4h", 0, 0.1663, 0.5], ["Sb", "2d", 0, 0.5, 0.5]], "relaxed_in": "r²SCAN+rVV10", "starting_structure": "a calculated one from the Alexandria database"}, "ground_state": {"method": "r²SCAN+rVV10", "program": "dft", "energy_above_hull_meV_per_atom": 7, "magnetic_order": "none"}, "notes_on_the_results": {"notes": ["The gradients are for atoms at rest. Vzz is the tensor's principal value of largest size, in 10²¹ V/m², and η its asymmetry. C_Q is the size of eQVzz/h, for ²⁰⁹Bi, which has spin 9/2 and Q = −422 mb (arXiv:2503.19488). A site's number counts its element's sites in the structure's order. None is given as a value, since a gradient at Bi didn't settle.", "At Bi1, Vzz = +2.86 towards a neighbouring Sc and η = 0.06, so ²⁰⁹Bi has C_Q = 29.2 MHz and its highest NQR line at 4.86 MHz. A coarser mesh of k-points changes it by 9%.", "At Bi2, Vzz = −1.10 towards a neighbouring Sc and η = 0.15, so ²⁰⁹Bi has C_Q = 11.2 MHz and its highest NQR line at 1.86 MHz. A coarser mesh of k-points changes it by 22%.", "The gradient at Bi3 didn't settle, since its Vzz of about −0.17 changes by 0.24 on a coarser mesh of k-points.", "By Löwdin's projections, Bi1's p orbital along the axis of Vzz holds 1.35 electrons, and the two across it 1.35 each on average; Bi2's p orbital along the axis of Vzz holds 1.35 electrons, and the two across it 1.35 each on average. These counts move charge from anions to cations, so they compare only between sites with like neighbours, and to about 0.03 electron. In our tests an imbalance of under 0.2 electron followed the gradient poorly.", "Vzz at other sites: Sc1 −0.05, Sc2 −0.09, Sb +0.35. Vzz at Sb is unsure, since it changes much with the k-points.", "At another element's site that isn't called unsure, a coarser mesh of k-points may change the gradient by up to a quarter, or by 0.04 × 10²¹ V/m² where it is small."]}, "run_times": {"this_property": ["r²SCAN+rVV10 single point with electric field gradients, 2 runs (12 atoms, 800 eV cutoff): 38 s (288 k-points) and 67 s (576 k-points) on 16 vCPUs (AMD EPYC).", "r²SCAN+rVV10 single point (12 atoms, 288 k-points): 27 s on 16 vCPUs (AMD EPYC).", "Together these used 35 vCPU-minutes."]}}